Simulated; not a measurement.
{"fragment": "COOH", "formula": "CHO2", "covered_by": "(Cp)*, 3 in the cell, or 1.7 a nm²", "abbreviations": {"Cp": "cyclopentadienyl, C5H5"}, "face": "Rh(211)", "about": "Part of a network of reactions for the thermal atomic layer deposition of Rh on itself. The slab was cut from the crystal at rev-vdW-DF2's lattice (a = 3.811 Å), and is 8.4 Å thick, with its lowest 50% of atoms held. It has (111) terraces three atoms wide, between (100) steps. In rev-vdW-DF2's tests of this slab with Cl, CO and an adatom, a finer k-mesh than the energies' moved an energy of adsorption by up to 0.02 eV (1.3%), a wider cell (where the site was the same) by 0.006 eV (0.4%), and more held layers by 0.03 eV (1.7%), where the percentages are of those energies' mean size. The clean slab has no moment in rev-vdW-DF2, but r²SCAN+rVV10 has a magnetic state that is 2 meV an atom lower, which isn't used.", "method": "Plane-wave PAW DFT in our DFT code. rev-vdW-DF2 made the structures and vibrations, from starts that learned potentials proposed, and r²SCAN+rVV10, optB88-vdW and RPBE are single points on those structures. optB88-vdW is close kin to rev-vdW-DF2, so their agreement shows little. RPBE has no dispersion, so it binds large fragments too weakly, to the slab and to each other. A star marks what is adsorbed. Energies are electronic, with no zero-point energy unless they say so. PET-MAD ran with D3 dispersion. The slab is Rh120, with its lowest 60 atoms held, in a cell of 1.78 nm² by 25 Å, with a dipole correction. Its k-mesh is 2×2 shifted for structures and 2×2 shifted for energies, which are extrapolated from a Gaussian smearing of 0.2 eV. Each energy had a search for lower electronic states. rev-vdW-DF2's also tested for a magnet, and the other methods have spin only where it found one. In a bond or a structure the slab's atoms are marked (s) and the layer's (l), and z is from the slab's highest atom under the layer alone. Atoms count as bonded within 1.22 times the sum of their covalent radii plus 0.1 Å, and hollows of different stacking aren't told apart. Wavenumbers are with the slab held still, so by the reduced mass the stretch of a bond to one of its atoms is too low, by up to about half where that atom is much the lighter. The layer is held still too, so the stretch of a heavy atom's bond to one of its light atoms can be several times too low. The layer's copies are spectators, and whatever the equation names is added to them. Every structure has that same count, which stay whole on the slab but are arranged anew, and its energy is taken against the layer alone, as its own search arranged it, which needn't be the lowest way. What is added can squeeze the spectators into the rest of a small cell, which can cost more than on a wide face at this coverage. Only a metal atom that is added, bare or in a complex, may bond to spectators, and not if one of its ligands is their like. Any other bond to one counts as another species, and so as another step. Whether such a layer would form, or last at a process's temperature, isn't tested here.", "the_layer_alone_in_rev-vdW-DF2": {"copies_by_their_bonds": {"C to 1 Rh (×5)": 3}}, "known_errors": ["Against 9 binding energies of H, O and small molecules on Ru, Rh and Ir, derived from measurements, the mean absolute error was 0.33 eV (29% of the mean size) in rev-vdW-DF2, 0.49 (43%) in r²SCAN+rVV10, 0.33 (29%) in optB88-vdW and 0.29 (25%) in RPBE. In rev-vdW-DF2, all of them were too strong. RPBE's error is mostly that of NH₃ and two alkanes, which it binds too weakly or not at all. In rev-vdW-DF2, 7 differences between them of over 0.2 eV (0.61 on average) were 25% off, and 100% had the right sign. So rev-vdW-DF2 missed our pass mark (0.2 eV and 25%, with differences under 50% off and 85% right in sign). Trends between faces are barely tested. No measured case had a halogen, a precursor or a large ligand, or was on Mo or a compound.", "That check is of clean faces. Among spectators only two values were checked, water's binding among O on Ru and CO's barrier to burning among O on Rh (with 0.44 of a layer, against the measured 0.5), and the mean absolute error was 0.18 eV (20% of the mean size) in rev-vdW-DF2, 0.33 (37%) in r²SCAN+rVV10, 0.18 (21%) in optB88-vdW and 0.27 (30%) in RPBE. These are too few for a pass.", "A lower arrangement may exist. A fragment that is no step's reactant has seldom had such a start.", "Of 161 random states and tops on covered faces, a search twice as long from another seed found one lower by over 0.1 eV for 29 (18%), by 1.12 eV at most, and only a higher one for 25. It found one for 1 of the 2 that had none.", "In 14 random cases with no spin in the narrower cells, VASP's r²SCAN+rVV10 gave the saddles' heights over their two ends within 0.008 eV of this program's on average (1.0% of their mean size), and 0.04 eV at worst."], "search": "The learned potential PET-MAD relaxed 66 starts, and then 32 changes to the lowest. Some were set aside, as it bonded to a spectator (6 starts). Another learned potential relaxed the lowest again. DFT relaxed 4 of the proposed structures.", "reaction": "2 H2O(g) + CH4(g) → COOH* + 3.5 H2(g)", "its_energy_eV": {"covered": {"rev-vdW-DF2": 0.87, "r²SCAN+rVV10": 0.95, "optB88-vdW": 0.78, "RPBE": 1.64, "range": "0.86 eV, 81% of their mean size (0.17 eV without RPBE)", "signs": "agree"}, "clean": {"rev-vdW-DF2": 0.97, "r²SCAN+rVV10": 1.05, "optB88-vdW": 0.89, "RPBE": 1.69}}, "rise_from_the_clean_face_eV": {"rev-vdW-DF2": -0.1, "r²SCAN+rVV10": -0.1, "optB88-vdW": -0.11, "RPBE": -0.05, "range": "0.06 eV, of values near zero (0.01 eV without RPBE)", "signs": "agree"}, "in_rev-vdW-DF2": {"bonded": "O to 1 Rh; C to 1 Rh", "bonded_on_the_clean_face": "O to 1 Rh; C to 1 Rh", "bonds_to_the_slab_Å": {"O1–Rh(s)": [2.15], "C2–Rh(s)": [1.96]}, "own_bonds_Å": {"O1–C2": 1.26, "C2–O3": 1.35, "O3–H4": 0.98}, "bader_charge_e": -0.34, "bader_charges_e": {"O1": -1.09, "C2": 1.25, "O3": -1.07, "H4": 0.56}, "work_function_eV": {"the_layer_alone": 4.18, "with_it": 4.34}, "wavenumbers_cm-1": "29 95 141 245 335 476 601 692 1088 1210 1454 3510", "to_the_nearest_spectators_Å": ["O1–H(l) 2.90", "O1–H(l) 3.29", "H4–H(l) 4.31"], "structure_Å": "O1 0.00 0.00 1.97; C2 0.24 -1.22 1.76; O3 0.72 -1.91 2.81; H4 0.85 -2.83 2.49; Rh(s) -0.52 0.60 -0.02; Rh(s) -0.01 -2.02 -0.01; H(l) 2.65 1.14 1.64; H(l) -2.51 2.13 2.07; H(l) 4.22 -5.42 1.78"}, "notes": ["Some of the clean face's values are from a cell of another width."], "run_times": ["a search for a fragment's layers with the learned potential PET-MAD (220 atoms): 8,551 s on 16 vCPUs (AMD EPYC).", "anneals by molecular dynamics, and relaxations with a learned potential, and not DFT (150 atoms): 144 s on one shared H100.", "relaxations with a learned potential, and not DFT, 2 runs (150 to 154 atoms): 2 s each on one shared H100.", "rev-vdW-DF2 relaxation of a slab in our DFT code, 9 runs (150 to 154 atoms): 294 to 1,028 s each on 16 vCPUs (AMD EPYC, Intel Xeon).", "rev-vdW-DF2 single point on a slab in our DFT code, with a search for lower electronic states, 4 runs (150 to 154 atoms): 117 to 520 s each on 16 vCPUs (AMD EPYC, Intel Xeon).", "a search for a fragment's poses with the learned potential PET-MAD (124 atoms): 1,204 s on 16 vCPUs (Intel Xeon).", "a search for a fragment's poses among spectators with the learned potential PET-MAD (154 atoms): 511 s on 16 vCPUs (Intel Xeon).", "r²SCAN+rVV10 single point on a slab in our DFT code, with a search for lower electronic states, 2 runs (150 to 154 atoms): 335 to 732 s each on 16 vCPUs (AMD EPYC, Intel Xeon).", "optB88-vdW single point on a slab in our DFT code, with a search for lower electronic states, 2 runs (150 to 154 atoms): 198 to 325 s each on 16 vCPUs (Intel Xeon).", "RPBE single point on a slab in our DFT code, with a search for lower electronic states, 2 runs (150 to 154 atoms): 78 to 119 s each on 16 vCPUs (AMD EPYC, Intel Xeon).", "rev-vdW-DF2 force constants of an adsorbate by finite differences in our DFT code (154 atoms): 1,377 s on 16 vCPUs (AMD EPYC)."]}